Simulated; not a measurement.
{"formula": "HfRuGa2", "space_group": "P2_1/m", "property": "Bader charges", "method": {"name": "r²SCAN, with Bader's analysis of the density", "program": "our DFT code", "known_error": "In our tests on over 100 crystals, our DFT code's and VASP's mean charges of an element differed by 0.01 e in the median, and by about 0.3 e at most, in perchlorates, where our DFT code's match a calculation with all the electrons."}, "notes": ["A Bader charge is not an oxidation state: in a salt it's usually smaller, and in an alloy it also counts how the atoms share the space.", "Our own script averages the atoms' charges, and gives any maximum of the density on a bond between two like atoms of a non-metal or metalloid to those atoms.", "Electrons between the atoms, as in an electride, count as an atom's unless the density has a maximum there.", "The values leave out spin–orbit coupling."], "values": {"mean_charges_e": {"Hf": 1.62, "Ru": -1.18, "Ga": -0.22}, "mean_basin_volumes_Å3": {"Hf": 14.4, "Ru": 19.6, "Ga": 15.4}}, "structure": {"cell": {"a": 4.334, "b": 6.077, "c": 5.223, "beta": 109.49}, "sites": [["Hf", "2e", 0.0618, 0.25, 0.1556], ["Ru", "2e", 0.859, 0.25, 0.6051], ["Ga", "4f", 0.4097, 0.0459, 0.7398]], "relaxed_in": "r²SCAN", "starting_structure": "a calculated one from the Alexandria database"}, "ground_state": {"method": "r²SCAN", "program": "our DFT code", "energy_above_hull_meV_per_atom": 82, "magnetic_order": "none"}, "run_times": {"this_property": ["Our DFT code, r²SCAN single point with Bader charges (8 atoms, 640 k-points): 13 s on 16 vCPUs (AMD EPYC)."]}}